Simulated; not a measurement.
{"formula": "NbCoIr", "space_group": "P6_3/mmc", "property": "altermagnetism and spin splitting", "method": {"name": "r²SCAN", "program": "dft", "known_error": "Its classing of a given order agreed with a second analysis for all 137 antiferromagnets in our tests, so it is as sure as the calculated order and structure."}, "notes": ["In the calculated order, spins are opposed in all of the Co–Co pairs at 3.63 Å and in none at 4.25 Å. The real crystal's pattern can be another.", "The values leave out spin–orbit coupling.", "The remaining notes are on the crystal's structure and ground state.", "r²SCAN puts the magnetic metals Cr, Fe and Co too low in energy beside many of their compounds, so one that has been made can seem unstable, most of all where that element is among its competing phases.", "r²SCAN can give a metal moments that are too large, or that the real one lacks, and can choose the wrong order."], "values": {"is_altermagnet": false, "largest_spin_moment_within_a_sphere_μB": 1.09}, "structure": {"cell": {"a": 4.245, "c": 5.36}, "sites": [["Nb", "2c", "1/3", "2/3", 0.25], ["Co", "2d", "1/3", "2/3", 0.75], ["Ir", "2a", 0, 0, 0]], "relaxed_in": "r²SCAN", "starting_structure": "a calculated one from the Open Quantum Materials Database"}, "ground_state": {"method": "r²SCAN", "program": "dft", "energy_above_hull_meV_per_atom": 21, "magnetic_order": "antiferromagnetic"}, "notes_on_the_results": {"notes": ["It isn't an altermagnet, since an inversion takes one spin's atoms to the other's, which makes the two spins' bands the same at every k-point. None of the orders that were searched is one."]}}